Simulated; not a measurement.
{"formula": "CaCu3(P2O7)2", "space_group": "P2_1/c", "property": "refractive index and optical absorption", "method": {"name": "r²SCAN by independent particles, moved to HSE06's gap, without excitons, local fields, phonons or spin–orbit coupling", "program": "dft", "known_error": "We have no test on magnets, and in our tests on 54 other crystals with direct gaps over 1.2 eV, it missed the refractive index measured below the gap by 3% on average."}, "notes": ["The onsets share the error of HSE06's gap. In our tests on nine magnetic oxides of copper, HSE06's gap was always wider than the measured one, by 1.4 eV on average.", "The remaining notes are on the crystal's structure and ground state.", "r²SCAN can choose the wrong magnetic order, or give one to a crystal that really has none."], "caution": "Some of these results are doubtful; see the notes after them.", "values": {"refractive_index_at_long_wavelengths": 1.71, "electronic_permittivity": 2.91, "refractive_index_at_589_nm": 1.73, "refractive_index_at_589_nm_by_polarisation": {"along b": 1.69, "nearly perpendicular to the bc plane": 1.74, "at 3° from c": 1.75}, "birefringence_at_long_wavelengths": 0.055, "birefringence_at_589_nm": 0.061, "abbe_number": 38, "onset_of_direct_absorption_at_1_per_μm_eV": 3.95, "onset_above_band_gap_eV": 0.04, "onset_of_direct_absorption_at_10_per_μm_eV": 4.25, "direct_absorption_at_589_nm_per_μm": 0, "efficiency_of_an_ideal_solar_cell_0.5_μm_thick_by_direct_absorption_percent": 0.0}, "structure": {"cell": {"a": 7.25, "b": 7.702, "c": 9.383, "beta": 109.84}, "sites": [["Ca", "2a", 0, 0, 0], ["Cu", "2b", 0.5, 0, 0], ["Cu", "4e", 0.3111, 0.1305, 0.4791], ["P", "4e", 0.0943, 0.0488, 0.6987], ["P", "4e", 0.3956, 0.7134, 0.1966], ["O", "4e", 0.1174, 0.5081, 0.8211], ["O", "4e", 0.1277, 0.1812, 0.5891], ["O", "4e", 0.1827, 0.6334, 0.1688], ["O", "4e", 0.2007, 0.0969, 0.8638], ["O", "4e", 0.3481, 0.6126, 0.6146], ["O", "4e", 0.4882, 0.72, 0.3699], ["O", "4e", 0.5004, 0.5918, 0.1236]], "relaxed_in": "r²SCAN", "starting_structure": "a calculated one from the Materials Project"}, "ground_state": {"method": "r²SCAN", "program": "dft", "energy_above_hull_meV_per_atom": 30, "magnetic_order": "antiferromagnetic", "kind_of_order_is_decided_in_this_method": false}, "notes_on_the_results": {"notes": ["Every transition is moved up by 2.91 eV, which makes the least direct gap 3.92 eV, as in HSE06. That is also its band gap, to within 0.02 eV.", "The transition across r²SCAN's least direct gap, at Γ, is forbidden or nearly so: its Kane energy 2|p|²/m is under 0.01 eV. No transition at that point up to 3.0 eV higher has a mean Kane energy of 1 eV.", "The polarisations' onsets lie close together: their spread, from where one reaches 1 per μm to where all do, is 0.08 eV.", "Up to 11 eV, the mean ε₂, smoothed by 0.1 eV, has peaks of 1.2 at 4.5 eV, 0.66 at 5.8 eV, 1.1 at 6.7 eV and 0.50 at 8.8 eV.", "The shift exceeds the gap that it corrects, so the strength of the absorption near the edge is uncertain. Where that absorption is strong, the index is uncertain too, even at long wavelengths. In a magnet one shift for all transitions is crude, and those within an ion's own shell, which colour many such crystals, are missing.", "The remaining notes are on the crystal's structure and ground state.", "The magnetic order is undecided, since the lowest states are too close to rank with confidence.", "The gap depends on the order: in r²SCAN and on the same k-points, another state, with a net moment of 1.0 μB per formula unit, has a gap that is 0.11 eV narrower.", "Without a U, the gap in r²SCAN of a compound with moments on an open d shell can be several times too narrow."]}, "run_times": {"this_property": ["HSE06 single point with band energies (44 atoms, 20 k-points, bands at 6 k-points, spin-polarised): 58 s on 32 vCPUs (AMD EPYC).", "r²SCAN single point with independent-particle optics (44 atoms, 80 k-points, 295 bands, k·p interpolation between the k-points, spin-polarised): 3.4 min on 16 vCPUs (AMD EPYC).", "r²SCAN single point with independent-particle optics (44 atoms, 80 k-points, 1 k-point for the optics, 64 empty bands, spin-polarised): 3.3 min on 16 vCPUs (AMD EPYC).", "Together these used 2.3 vCPU-hours."]}}